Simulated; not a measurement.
{"formula": "Ba6Ag3N", "space_group": "P2_1/c", "property": "relaxed structure and formation energy", "method": {"name": "r²SCAN", "program": "dft", "known_error": "On alloys and other crystals with few anions or none in our tests, it missed measured formation enthalpies by 0.05 eV per atom and volumes by 1.5% on average. Its competing phases and elements may have used any of our builds. Put on one zero, their energies agreed within 0.13 meV per atom in nine of ten, but about one magnetic run in fifty ended in another state."}, "notes": ["A learned potential took the relaxation's first steps, and DFT finished it. No distortion of lower symmetry was looked for, except any that an order of spins or orbitals brings, so the crystal may be unstable against one.", "The hull is built from a list of measured and predicted phases of these elements, in the same method. Most of those were relaxed by a learned potential and then loosely by DFT, which in a few left the potential's cell as it was.", "In our tests the cohesive energies of 22 transition metals missed by 0.4 eV per atom on average, and a compound carries its elements' errors in proportion.", "The states at the Fermi level are averaged over about 0.1 eV.", "A label such as Ba1 counts that element's sites, in the structure's order.", "The formation energy is relative to bcc Ba, fcc Ag and N₂ molecules.", "Our list of phases has no other structure of this formula, so none was compared."], "caution": "Some of these results are doubtful; see the notes after them.", "values": {"formation_energy_eV_per_atom": -0.277, "energy_above_hull_meV_per_atom": 65, "cohesive_energy_eV_per_atom": 2.84, "band_gap_eV": 0.0, "states_at_fermi_level_per_eV_per_atom": 0.66, "unenhanced_sommerfeld_coefficient_mJ_per_K2_per_mol_of_atoms": 1.57, "density_g_per_cm3": 4.99, "volume_Å3_per_atom": 38.62, "magnetic_order": "ferromagnetic", "kind_of_order_is_decided_in_this_method": false, "net_moment_μB_per_formula_unit": 0.4, "dimensions_of_bonding": 3, "is_polar": false, "nearest_neighbours_Å": {"Ba–N": 2.75, "Ba–Ag": 3.31}, "neighbours": {"Ba1": "1 N at 2.77 Å, 4 Ag (3 at 3.38 to 3.57 and 1 at 4.02 Å) and 4 Ba at 3.90 to 4.03 Å", "Ba2": "1 N at 2.85 Å, 4 Ag at 3.32 to 4.03 Å and 4 Ba at 3.93 to 4.03 Å", "Ba3": "1 N at 2.75 Å and 3 Ag (1 at 3.31, 1 at 3.43 and 1 at 3.52 Å)", "Ag1": "6 Ba (2 at 3.31, 2 at 3.32 and 2 at 3.38 Å) [octahedron]", "Ag2": "8 Ba at 3.41 to 4.03 Å", "N": "6 Ba (2 at 2.75, 2 at 2.77 and 2 at 2.85 Å) [NBa₆ octahedron]"}, "lowest_mixture_of_other_formulas": [{"formula": "BaAg", "space_group": "Pnma", "share_of_atoms": 0.6, "formation_energy_eV_per_atom": -0.267, "structure_is_from": "the Materials Project"}, {"formula": "Ba3N", "space_group": "P6_3/mcm", "share_of_atoms": 0.4, "formation_energy_eV_per_atom": -0.453, "structure_is_from": "the Materials Project"}], "energy_above_that_mixture_meV_per_atom": 65}, "structure": {"cell": {"a": 7.848, "b": 8.602, "c": 13.758, "beta": 123.72}, "sites": [["Ba", "4e", 0.1511, 0.1633, 0.4428], ["Ba", "4e", 0.2854, 0.7116, 0.4404], ["Ba", "4e", 0.3947, 0.0333, 0.2746], ["Ag", "2a", 0, 0, 0], ["Ag", "4e", 0.2048, 0.0989, 0.7484], ["N", "2d", 0.5, 0, 0.5]], "relaxed_in": "r²SCAN", "before_relaxation": {"source": "a calculated one from the Alexandria database", "space_group": "P2_1/c", "cell": {"a": 7.883, "b": 8.735, "c": 13.76, "beta": 123}, "sites": [["Ba", "4e", 0.1493, 0.1632, 0.4442], ["Ba", "4e", 0.2863, 0.7108, 0.4392], ["Ba", "4e", 0.3985, 0.0339, 0.2735], ["Ag", "2a", 0, 0, 0], ["Ag", "4e", 0.2004, 0.1014, 0.746], ["N", "2d", 0.5, 0, 0.5]]}}, "notes_on_the_results": {"notes": ["The magnetic order is undecided, since no order with opposed spins was tried. DFT often gives a metal weak moments that the real one lacks, so this one's may not be real."]}, "run_times": {"relaxation_and_ground_state": ["The learned potential PET-MAD, first guess at the structure, which DFT may not use (20 atoms): 12 s on 4 vCPUs (Intel Xeon).", "r²SCAN single point (20 atoms, 12 k-points, spin-polarised): 2.0 min on 4 vCPUs (Intel Xeon).", "r²SCAN single point, 3 runs (20 atoms, 54 k-points, light settings): from 19 s to 48 s (both of those: spin-polarised) on 16 vCPUs, summing to 89 s.", "r²SCAN relaxation, 2 runs (20 atoms, spin-polarised): 1.8 min (60 k-points, 7 steps) and 2.9 min (120 k-points, 2 steps) on 16 vCPUs.", "r²SCAN single point with band energies (20 atoms, 120 k-points, bands at 124 k-points, spin-polarised): 6.3 min on 16 vCPUs (Intel Xeon).", "Together these used 3.5 vCPU-hours."]}}